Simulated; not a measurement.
{"material": "amorphous SiO₂/largely crystalline HfO₂ with an oxide layer of 50% Al and 50% B", "family": "dipole layers between amorphous silica and largely crystalline hafnia", "design": {"dopant": "Al", "codopant": "B", "share": 50}, "added_cations_1e14_per_cm2": {"Al": 3.63, "B": 3.63}, "method": "Learned potentials made this structure. NEP89 quenched the two films, and PET-MAD relaxed them, and then, with every mass set to 25 u, melted the middle of the stack at 5000 K, held it at 3200 K for 4.5 ps, cooled it to 1400 K in 9 ps and then to 100 K, and relaxed it. r²SCAN at 500 eV (PAW, Γ point, dipole correction) then relaxed it for up to 12 steps, towards 0.12 eV/Å. Atoms tagged 0 stayed where the potentials put them, and those tagged 2 moved as one body. The undoped stacks' and crystalline oxides' values were calculated beforehand in the DFT code, with the same PAW files. A threshold shift is the vacuum step of a blank, which is the same stack with a layer of HfO₂, less this stack's.", "check_against_measurements": "This method missed its check: for six elements, differences between mean shifts were 0.32 V off, where 0.25 was allowed and predicting no change gives 0.44. That supports a large change's direction, and not its size. The other quantities are unchecked. Measured with Al alone, in other stacks: +40 mV for each 10¹⁴/cm² (Suarez-Segovia et al., IEEE Electron Device Letters), and +0.12 V for 0.56 nm of its oxide (Zheng et al., IEEE Transactions on Electron Devices, 2022). No measured shift was compared for B.", "limits": "There is no silicon channel, gate metal or fixed charge, and the layer was put at the interface by hand. The potentials have no explicit long-range electrostatics. PET-MAD's energies favour large dipoles more than r²SCAN's do, so it probably exaggerates differences between layers. The slab's free faces can set its gap. The melt's height is fixed by an assumed volume for each oxide, which the added thickness mostly repeats.", "note": "This is one small glass. Its step scatters from glass to glass by 0.6 to 1.2 V, depending on the layer, so only the mean of many is a prediction. A state's shares are as the DFT code divides it among the atoms, and another division would give other shares.", "zero_of_the_shifts": "The blank only adds HfO₂ to HfO₂, which should shift nothing, yet its vacuum step lies 0.26 ± 0.05 V from that of the stack with no layer, for an unknown cause. So the zero of these shifts is unsure by about that much, and those from the blank were mostly more negative than the measured ones.", "threshold_shift_of_all_cells_V": {"mean": 0.003, "standard_error": 0.094, "cells": 128, "mean_from_the_stack_with_no_layer": 0.268}, "r2SCAN": {"vacuum_step_hafnia_less_silica_eV": -1.892, "slab_gap_eV": 4.301, "highest_filled_state_shares": {"O": 0.94, "Si": 0.01, "Hf": 0.02, "B": 0.02, "Al": 0.02}, "lowest_empty_state_shares": {"O": 0.41, "Si": 0.0, "Hf": 0.58, "B": 0.0, "Al": 0.0}, "threshold_shift_V": -0.036, "largest_force_left_eV_per_angstrom": 0.108, "dopants": {"Al": {"effective_coordination_number": 3.92, "oxygen_bond_angstrom": 1.762, "share_of_its_oxygens_on_Si": 0.14, "share_of_its_oxygens_on_Hf": 0.79}, "B": {"effective_coordination_number": 3.23, "oxygen_bond_angstrom": 1.395, "share_of_its_oxygens_on_Si": 0.31, "share_of_its_oxygens_on_Hf": 0.46}}, "Si_O_Si_bridges": 44, "oxygens_on_one_Si": 8, "O_O_bonds": 0}, "structure_from_the_learned_potentials": {"cell_angstrom": [10.5, 10.5, 29.0], "elements": "O O O O Si O O Si Si Si O O Si O O O O Si Si O O O O O Si Si O Si O O O O O Si Si Si O Si Si Si Si O O O O O O Si O O O O O O O O O O Si Si Si O O Si O O Si O O O Si O O O O O Hf O O Hf O O O O Hf O O O O O O O Hf O Hf O Hf O O Hf O O Hf Hf Hf Hf O Hf Hf O O Hf O O Hf O O O O O O Hf Hf O Hf O O O O O Hf Hf Hf O O Hf O Hf O O Hf O O O B Al O O O B B O O O O O O Al O O Al B O Al", "tags": "10110100000110001001000101100101011111111000110110010101111011101001000121111222212212211111221112221112111221121212212121112112121222221221122211111111111111111111", "positions_angstrom": [[1.689, 6.124, 10.957], [8.428, 9.501, 7.635], [1.299, 2.459, 9.781], [10.32, 5.853, 12.791], [6.46, 1.243, 6.159], [5.323, 6.129, 12.535], [7.334, 5.438, 5.876], [0.918, 10.482, 6.673], [5.293, 10.36, 8.404], [8.407, 6.592, 6.334], [3.147, 2.494, 6.242], [8.201, 4.586, 11.848], [7.079, 7.945, 11.155], [2.041, 4.934, 6.212], [6.105, 4.55, 8.126], [6.341, 0.931, 7.751], [5.161, 10.244, 9.972], [0.314, 2.493, 8.486], [7.405, 8.448, 8.331], [1.731, 9.778, 10.392], [0.814, 1.424, 7.395], [8.409, 8.034, 5.504], [5.873, 8.886, 7.942], [4.623, 5.098, 10.442], [0.693, 5.272, 7.08], [5.121, 10.044, 11.567], [5.346, 1.031, 12.106], [3.574, 0.929, 6.287], [9.287, 2.164, 8.879], [5.317, 2.729, 9.932], [3.861, 0.274, 7.763], [3.68, 9.553, 12.029], [2.281, 0.068, 5.775], [0.462, 9.453, 9.45], [1.872, 9.011, 14.648], [9.133, 5.86, 11.668], [2.346, 5.685, 13.543], [0.61, 6.473, 9.793], [9.054, 1.351, 10.271], [7.503, 3.908, 13.132], [2.157, 10.069, 11.916], [7.872, 6.982, 7.826], [10.147, 10.115, 5.724], [5.003, 0.852, 5.489], [6.269, 9.008, 12.075], [0.041, 7.968, 9.856], [0.218, 3.897, 7.744], [6.109, 2.169, 11.244], [1.93, 1.174, 12.102], [9.927, 5.966, 6.309], [1.153, 6.205, 8.307], [6.089, 6.879, 10.451], [7.592, 0.254, 5.498], [1.41, 9.201, 13.095], [3.555, 4.084, 8.252], [7.515, 1.487, 10.735], [3.402, 9.496, 14.732], [6.213, 3.276, 12.424], [1.023, 2.334, 11.399], [6.264, 4.364, 6.494], [1.357, 5.34, 12.368], [9.746, 10.418, 9.917], [9.764, 5.642, 10.194], [4.898, 4.13, 9.166], [9.948, 1.95, 11.493], [6.743, 2.852, 6.044], [3.355, 4.049, 6.627], [1.318, 3.744, 12.094], [0.94, 9.397, 7.877], [4.732, 4.597, 5.938], [8.635, 9.6, 6.026], [7.688, 8.706, 9.888], [4.528, 9.577, 21.696], [7.473, 9.763, 17.402], [1.62, 7.584, 15.447], [5.958, 4.561, 19.295], [8.679, 6.108, 15.528], [7.296, 0.831, 23.456], [1.998, 9.575, 21.49], [0.756, 2.577, 23.078], [7.296, 7.833, 23.467], [9.212, 7.856, 16.302], [7.296, 4.326, 23.462], [4.853, 4.331, 23.504], [5.252, 2.81, 19.541], [4.853, 7.825, 23.507], [4.532, 2.579, 21.691], [8.101, 7.817, 19.841], [6.503, 1.457, 18.842], [8.781, 4.761, 19.72], [3.928, 2.664, 18.09], [8.833, 0.303, 19.58], [6.001, 2.578, 23.084], [9.775, 9.577, 21.699], [2.803, 5.641, 15.463], [5.095, 9.125, 16.295], [2.207, 9.738, 19.456], [4.854, 0.83, 23.507], [7.247, 6.086, 21.506], [6.0, 9.577, 23.088], [9.965, 0.17, 17.504], [0.605, 6.59, 18.204], [8.087, 1.269, 17.598], [0.751, 6.078, 23.08], [2.075, 2.459, 19.18], [9.866, 4.595, 17.94], [3.347, 0.912, 19.893], [3.413, 7.828, 21.975], [5.996, 6.078, 23.088], [3.334, 4.175, 19.938], [0.77, 0.855, 19.486], [8.66, 7.829, 21.989], [1.787, 1.794, 17.154], [7.246, 9.579, 21.502], [7.307, 5.986, 19.214], [4.53, 6.08, 21.688], [10.108, 4.331, 23.509], [6.316, 7.414, 17.857], [2.05, 7.831, 23.454], [3.107, 3.744, 15.639], [9.776, 6.081, 21.694], [2.171, 5.874, 19.295], [7.021, 9.422, 19.347], [5.071, 9.245, 19.199], [3.416, 4.329, 21.972], [7.819, 1.612, 15.68], [9.372, 2.746, 17.753], [2.003, 2.58, 21.49], [3.027, 7.763, 19.808], [2.05, 4.325, 23.447], [4.286, 7.969, 17.879], [3.418, 0.828, 21.973], [8.664, 4.33, 21.987], [10.109, 0.829, 23.507], [9.779, 2.581, 21.695], [0.755, 9.575, 23.08], [1.02, 4.153, 19.027], [8.666, 0.829, 21.984], [2.049, 0.826, 23.444], [7.021, 7.484, 14.98], [0.424, 8.338, 17.119], [2.0, 6.084, 21.494], [10.107, 7.826, 23.511], [7.252, 2.584, 21.501], [4.245, 10.059, 15.658], [0.483, 0.997, 16.293], [7.202, 5.076, 14.259], [8.508, 2.88, 13.799], [3.28, 6.176, 17.66], [10.154, 0.022, 18.987], [5.317, 6.01, 11.193], [10.296, 5.11, 15.982], [8.266, 7.208, 11.978], [4.562, 6.35, 15.274], [0.251, 9.15, 19.066], [10.128, 1.822, 15.074], [8.073, 5.516, 17.31], [5.873, 6.369, 14.162], [4.249, 0.863, 15.928], [2.552, 9.073, 17.608], [6.807, 8.46, 16.422], [8.823, 2.083, 14.87], [0.922, 9.918, 15.61], [3.389, 2.27, 16.457]]}, "structure_after_r2SCAN": {"cell_angstrom": [10.5, 10.5, 29.0], "elements": "O O O O Si O O Si Si Si O O Si O O O O Si Si O O O O O Si Si O Si O O O O O Si Si Si O Si Si Si Si O O O O O O Si O O O O O O O O O O Si Si Si O O Si O O Si O O O Si O O O O O Hf O O Hf O O O O Hf O O O O O O O Hf O Hf O Hf O O Hf O O Hf Hf Hf Hf O Hf Hf O O Hf O O Hf O O O O O O Hf Hf O Hf O O O O O Hf Hf Hf O O Hf O Hf O O Hf O O O B Al O O O B B O O O O O O Al O O Al B O Al", "tags": "10110100000110001001000101100101011111111000110110010101111011101001000121111222212212211111221112221112111221121212212121112112121222221221122211111111111111111111", "positions_angstrom": [[1.636, 6.098, 10.939], [8.428, 9.501, 7.635], [1.292, 2.463, 9.786], [10.257, 5.786, 12.755], [6.46, 1.243, 6.159], [5.227, 6.156, 12.517], [7.334, 5.438, 5.876], [0.918, 10.482, 6.673], [5.293, 10.36, 8.404], [8.407, 6.592, 6.334], [3.147, 2.494, 6.242], [8.085, 4.62, 11.8], [7.066, 7.951, 11.15], [2.041, 4.934, 6.212], [6.105, 4.55, 8.126], [6.341, 0.931, 7.751], [5.162, 10.251, 9.971], [0.314, 2.493, 8.486], [7.405, 8.448, 8.331], [1.727, 9.777, 10.352], [0.814, 1.424, 7.395], [8.409, 8.034, 5.504], [5.873, 8.886, 7.942], [4.605, 5.102, 10.428], [0.693, 5.272, 7.08], [5.103, 10.039, 11.56], [5.338, 1.018, 12.109], [3.574, 0.929, 6.287], [9.287, 2.164, 8.879], [5.299, 2.722, 9.923], [3.861, 0.274, 7.763], [3.66, 9.542, 12.003], [2.281, 0.068, 5.775], [0.44, 9.452, 9.438], [1.786, 8.991, 14.573], [9.079, 5.848, 11.629], [2.282, 5.746, 13.51], [0.571, 6.473, 9.776], [9.042, 1.358, 10.271], [7.409, 3.94, 13.095], [2.134, 10.048, 11.879], [7.872, 6.982, 7.826], [10.147, 10.115, 5.724], [5.003, 0.852, 5.489], [6.248, 9.004, 12.071], [0.013, 7.969, 9.848], [0.218, 3.897, 7.744], [6.082, 2.162, 11.237], [1.904, 1.149, 12.099], [9.927, 5.966, 6.309], [1.153, 6.205, 8.307], [6.081, 6.876, 10.453], [7.592, 0.254, 5.498], [1.354, 9.151, 13.012], [3.555, 4.084, 8.252], [7.503, 1.502, 10.742], [3.307, 9.484, 14.673], [6.128, 3.281, 12.411], [1.016, 2.327, 11.4], [6.264, 4.364, 6.494], [1.31, 5.322, 12.348], [9.734, 10.42, 9.925], [9.715, 5.642, 10.157], [4.898, 4.13, 9.166], [9.935, 1.967, 11.491], [6.743, 2.852, 6.044], [3.355, 4.049, 6.627], [1.338, 3.721, 12.118], [0.94, 9.397, 7.877], [4.732, 4.597, 5.938], [8.635, 9.6, 6.026], [7.682, 8.71, 9.888], [4.419, 9.606, 21.597], [7.401, 9.784, 17.326], [1.514, 7.586, 15.398], [5.903, 4.534, 19.234], [8.598, 6.141, 15.431], [7.188, 0.86, 23.356], [1.89, 9.605, 21.39], [0.648, 2.607, 22.979], [7.188, 7.863, 23.368], [9.101, 7.893, 16.221], [7.187, 4.356, 23.363], [4.744, 4.361, 23.405], [5.159, 2.795, 19.458], [4.744, 7.855, 23.408], [4.423, 2.609, 21.592], [7.976, 7.84, 19.75], [6.423, 1.417, 18.798], [8.706, 4.815, 19.623], [3.879, 2.678, 17.965], [8.775, 0.329, 19.483], [5.893, 2.607, 22.985], [9.666, 9.606, 21.6], [2.729, 5.656, 15.422], [5.037, 9.168, 16.195], [2.156, 9.763, 19.351], [4.746, 0.859, 23.408], [7.139, 6.116, 21.407], [5.891, 9.606, 22.988], [9.91, 0.172, 17.408], [0.489, 6.644, 18.15], [8.018, 1.277, 17.534], [0.642, 6.107, 22.981], [2.004, 2.487, 19.043], [9.774, 4.62, 17.843], [3.282, 0.96, 19.796], [3.305, 7.857, 21.876], [5.887, 6.108, 22.988], [3.238, 4.192, 19.836], [0.71, 0.896, 19.378], [8.552, 7.859, 21.89], [1.731, 1.802, 17.03], [7.137, 9.608, 21.403], [7.212, 6.001, 19.106], [4.422, 6.109, 21.588], [10.0, 4.361, 23.41], [6.225, 7.447, 17.755], [1.941, 7.86, 23.354], [3.063, 3.768, 15.526], [9.668, 6.111, 21.595], [2.058, 5.911, 19.206], [6.896, 9.455, 19.256], [4.95, 9.256, 19.082], [3.308, 4.358, 21.873], [7.762, 1.63, 15.614], [9.278, 2.771, 17.69], [1.894, 2.61, 21.39], [2.942, 7.784, 19.712], [1.941, 4.354, 23.348], [4.201, 7.978, 17.742], [3.31, 0.857, 21.874], [8.556, 4.359, 21.888], [10.001, 0.859, 23.408], [9.67, 2.611, 21.596], [0.646, 9.605, 22.98], [0.961, 4.177, 18.852], [8.558, 0.858, 21.885], [1.941, 0.855, 23.344], [6.938, 7.513, 14.894], [0.303, 8.39, 17.045], [1.892, 6.114, 21.395], [9.999, 7.855, 23.412], [7.143, 2.613, 21.402], [4.175, 10.08, 15.551], [0.422, 0.999, 16.185], [7.091, 5.099, 14.224], [8.443, 2.945, 13.76], [3.16, 6.193, 17.576], [10.101, 0.053, 18.901], [5.277, 6.024, 11.179], [10.208, 5.146, 15.903], [8.258, 7.217, 11.968], [4.479, 6.417, 15.269], [0.197, 9.186, 19.002], [10.064, 1.833, 14.982], [7.976, 5.552, 17.21], [5.772, 6.397, 14.13], [4.19, 0.895, 15.77], [2.476, 9.104, 17.503], [6.75, 8.494, 16.329], [8.76, 2.112, 14.801], [0.826, 9.918, 15.502], [3.332, 2.287, 16.333]]}, "run_times": ["melt and quench of 2 cells with the learned potential PET-MAD, 64 runs (164 atoms): 2,103 to 6,297 s each on 4 vCPUs (AMD EPYC, Intel Xeon).", "r²SCAN relaxation, 128 runs (164 atoms): 118 to 925 s each on 16 vCPUs (AMD EPYC, Intel Xeon).", "HSE06 single point, 4 runs (164 atoms): 369 to 558 s each on 16 vCPUs (AMD EPYC)."]}